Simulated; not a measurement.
{"formula": "CoVTe4", "space_group": "Pmn2_1", "property": "relaxed structure and formation energy", "method": {"name": "r²SCAN+rVV10", "program": "dft", "known_error": "On layered crystals in our tests, it missed measured formation enthalpies by 0.08 eV per atom and volumes by 1.9% on average. Its competing phases and elements may have used any of our builds. Put on one zero, their energies agreed within 0.13 meV per atom in nine of ten, but about one magnetic run in fifty ended in another state."}, "notes": ["The values with spin–orbit coupling rest on a further run, with no atom moved and the spins started along c. All the others leave it out.", "The hull is built from a list of measured and predicted phases of these elements, in the same method. Most of those were relaxed by a learned potential and then loosely by DFT, which in a few left the potential's cell as it was.", "In our tests the cohesive energies of 22 transition metals missed by 0.4 eV per atom on average, and a compound carries its elements' errors in proportion.", "The states at the Fermi level are averaged over about 0.1 eV.", "A label such as Co1 counts that element's sites, in the structure's order.", "The formation energy is relative to ferromagnetic fcc Co (lower in r²SCAN+rVV10 than its usual form), bcc V and trigonal Te.", "Our list of phases has no other structure of this formula, so none was compared.", "A non-collinear magnetic order, of which none was calculated, may be lower.", "r²SCAN+rVV10 can give a metal moments that are too large, or that the real one lacks, and can choose the wrong order."], "caution": "Some of these results are doubtful; see the notes after them.", "structure": {"cell": {"a": 3.719, "b": 12.384, "c": 12.742}, "sites": [["Co", "2a", 0, 0.0362, 0], ["Co", "2a", 0, 0.2426, 0.4919], ["V", "2a", 0, 0.5522, 0.0015], ["V", "2a", 0, 0.7566, 0.4931], ["Te", "2a", 0, 0.0579, 0.3991], ["Te", "2a", 0, 0.1801, 0.8568], ["Te", "2a", 0, 0.3562, 0.1101], ["Te", "2a", 0, 0.3849, 0.6372], ["Te", "2a", 0, 0.5599, 0.3877], ["Te", "2a", 0, 0.7011, 0.8616], ["Te", "2a", 0, 0.8519, 0.0921], ["Te", "2a", 0, 0.9083, 0.6308]], "relaxed_in": "r²SCAN+rVV10", "before_relaxation": {"source": "a guess, made by putting other elements into a known structure and scaling its cell", "space_group": "Pmn2_1", "cell": {"a": 3.723, "b": 12.592, "c": 13.359}, "sites": [["Co", "2a", 0, 0.0354, 0], ["Co", "2a", 0, 0.2538, 0.493], ["V", "2a", 0, 0.553, 0.0043], ["V", "2a", 0, 0.7684, 0.4924], ["Te", "2a", 0, 0.0653, 0.4005], ["Te", "2a", 0, 0.1757, 0.8508], ["Te", "2a", 0, 0.3498, 0.1063], ["Te", "2a", 0, 0.3908, 0.6454], ["Te", "2a", 0, 0.5665, 0.3932], ["Te", "2a", 0, 0.6916, 0.8569], ["Te", "2a", 0, 0.8472, 0.0921], ["Te", "2a", 0, 0.9106, 0.6364]]}}, "values": {"formation_energy_eV_per_atom": -0.297, "energy_above_hull_meV_per_atom": 72, "cohesive_energy_eV_per_atom": 3.62, "band_gap_eV": 0.0, "states_at_fermi_level_per_eV_per_atom": 0.31, "unenhanced_sommerfeld_coefficient_mJ_per_K2_per_mol_of_atoms": 0.72, "density_g_per_cm3": 7.02, "volume_Å3_per_atom": 24.45, "magnetic_order": "ferrimagnetic", "kind_of_order_is_decided_in_this_method": false, "net_moment_μB_per_formula_unit": 0.97, "formation_energy_with_spin_orbit_eV_per_atom": -0.295, "band_gap_with_spin_orbit_eV": 0.0, "states_at_fermi_level_with_spin_orbit_per_eV_per_atom": 0.33, "dimensions_of_bonding": 2, "is_polar": true, "nearest_neighbours_Å": {"Co–Te": 2.54, "V–Te": 2.57}, "neighbours": {"Co1 and Co2": "6 Te at 2.54 to 2.59 Å and 2 V at 3.15 to 3.17 Å [CoTe₆ octahedron, angles 80 to 106°]", "V1 and V2": "6 Te at 2.57 to 2.79 Å and 2 Co at 3.15 to 3.17 Å [VTe₆ octahedron, angles 79 to 104°]", "Te1 and Te7": "3 Co at 2.54 to 2.57 Å", "Te2 and Te4": "1 Co at 2.55 to 2.56 Å and 2 V at 2.66 Å", "Te3 and Te5": "3 V at 2.74 to 2.79 Å", "Te6 and Te8": "1 V at 2.57 Å and 2 Co at 2.59 Å"}, "shortest_distances_of_other_pairs_Å": {"Co–Co": 3.72, "V–V": 3.72}, "lowest_mixture_of_other_formulas": [{"formula": "CoTe2", "space_group": "Pnnm", "share_of_atoms": 0.5, "formation_energy_eV_per_atom": -0.192, "structure_is_from": "the Materials Project"}, {"formula": "VTe2", "space_group": "Pa-3", "share_of_atoms": 0.5, "formation_energy_eV_per_atom": -0.547, "structure_is_by_analogy": true}], "energy_above_that_mixture_meV_per_atom": 72}, "notes_on_the_results": {"notes": ["DFT reaches this structure both by itself and after a learned potential has taken the relaxation's first steps. No distortion of lower symmetry was looked for, except any that an order of spins or orbitals brings, so the crystal may be unstable against one.", "Through its 6 Te, each Co shares edges with 4 Co and 2 V. Through its 6 Te, each V shares edges with 2 Co and 4 V.", "The strongest bonds, judged by their lengths, form layers, and the shortest contact between those is Te–Te at 3.76 Å.", "The magnetic order is undecided, since the lowest states are too close to rank with confidence."]}, "run_times": {"relaxation_and_ground_state": ["The learned potential PET-OMat, first guess at the structure, which DFT may not use (24 atoms): 14 s on 4 vCPUs (Intel Xeon).", "r²SCAN+rVV10 single point, 75 runs: from 18 s (24 atoms, 56 k-points, light settings) to 89 s (24 atoms, 56 k-points, spin-polarised, light settings) on 16 vCPUs, summing to 58 min.", "r²SCAN+rVV10 relaxation, 8 runs (spin-polarised): from 54 s (24 atoms, 90 k-points, 2 steps) to 3.4 min (48 atoms, 45 k-points, 7 steps) on 16 vCPUs, summing to 17 min.", "r²SCAN+rVV10 single point, 2 runs (24 atoms, spin-polarised): 2.2 min (20 k-points) and 3.2 min (48 k-points, light settings) on 16 vCPUs.", "r²SCAN+rVV10 single point with band energies (24 atoms, 160 k-points, bands at 94 k-points, spin-polarised): 3.7 min on 16 vCPUs (AMD EPYC).", "r²SCAN+rVV10 single point with density of states (24 atoms, 32 k-points, 256-point k-mesh for the density of states, spin-polarised): 73 s on 16 vCPUs (AMD EPYC).", "r²SCAN+rVV10+SOC single point with density of states (24 atoms, 32 k-points, 256-point k-mesh for the density of states): 3.0 min on 16 vCPUs (AMD EPYC).", "Together these used 24 vCPU-hours."]}}